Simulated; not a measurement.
{"formula": "C15H12FN3O", "space_group": "P2_1", "property": "spin–orbit splittings at the band edges", "method": {"name": "r²SCAN with spin–orbit coupling", "program": "dft", "known_error": "In our tests on 11 semiconductors with no atom heavier than tellurium, r²SCAN's split-off energies were typically 5% under the measured ones (in Carrier and Wei, arXiv:cond-mat/0403409), while its gaps are usually too narrow, and its spin splittings have had only one test against measurement (Sakano et al., arXiv:1205.3005)."}, "notes": ["The bands, and so the gap, were made self-consistent with spin–orbit coupling, with no atom moved.", "Coordinates of k are in the reciprocal axes of the conventional cell.", "The remaining notes are on the crystal's structure and ground state.", "In a crystal of molecules, the gap in r²SCAN+rVV10 was typically 35 to 45% narrower than by G₀W₀ in our tests."], "values": {"r²SCAN_gap_without_the_coupling_eV": 2.91, "r²SCAN_gap_with_the_coupling_eV": 2.91, "valence_top_at": "zone-boundary point k = (0.5, 0.5, 0)", "conduction_bottom_at": "near k = (0.5, 0.48, −0.12)", "valence_spin_splitting_meV": 0, "conduction_spin_splitting_meV": 0}, "structure": {"cell": {"a": 5.665, "b": 5.582, "c": 18.936, "beta": 90.02}, "sites": [["C", "2a", 0.0228, 0.0186, 0.3538], ["C", "2a", 0.0485, 0.7769, 0.9112], ["C", "2a", 0.0695, 0.9065, 0.5967], ["C", "2a", 0.0759, 0.9461, 0.8589], ["C", "2a", 0.0997, 0.6219, 0.1464], ["C", "2a", 0.1205, 0.7229, 0.6447], ["C", "2a", 0.1224, 0.3901, 0.4482], ["C", "2a", 0.1466, 0.283, 0.0418], ["C", "2a", 0.2174, 1, 0.3981], ["C", "2a", 0.2633, 0.1876, 0.4439], ["C", "2a", 0.2959, 0.6275, 0.0998], ["C", "2a", 0.322, 0.7557, 0.6939], ["C", "2a", 0.3203, 0.4555, 0.0461], ["C", "2a", 0.3855, 0.5507, 0.7423], ["C", "2a", 0.4088, 0.1166, 0.2101], ["H", "2a", 0.0119, 0.3754, 0.6834], ["H", "2a", 0.1783, 0.6354, 0.9172], ["H", "2a", 0.1836, 0.0622, 0.5955], ["H", "2a", 0.1569, 0.1478, 0.0008], ["H", "2a", 0.1647, 0.5294, 0.4859], ["H", "2a", 0.2255, 0.9486, 0.8234], ["H", "2a", 0.2304, 0.4994, 0.7734], ["H", "2a", 0.2619, 0.188, 0.2404], ["H", "2a", 0.3312, 0.844, 0.3974], ["H", "2a", 0.4284, 0.3921, 0.7106], ["H", "2a", 0.4666, 0.4585, 0.0093], ["H", "2a", 0.459, 0.2487, 0.1706], ["O", "2a", 0.4313, 0.9448, 0.696], ["N", "2a", 0.1216, 0.8048, 0.1925], ["N", "2a", 0.3203, 0.9086, 0.1726], ["N", "2a", 0.4347, 0.8151, 0.1184], ["F", "2a", 0.4517, 0.1723, 0.4869]], "relaxed_in": "r²SCAN+rVV10", "starting_structure": "a measured one from the Crystallography Open Database"}, "ground_state": {"method": "r²SCAN+rVV10", "program": "dft", "energy_above_hull_meV_per_atom": 280, "magnetic_order": "none"}, "notes_on_the_results": {"notes": ["Without the coupling, neither edge is a threefold level that lies clear of the other bands, so no split-off energy is given.", "Spins at the valence edge: the band's two branches lie within 1 meV of each other. At the zone-boundary point k = (0.5, 0.5, 0) the level is fourfold, or nearly, so no one linear coefficient describes it.", "Spins at the conduction edge: the band's two branches lie within 1 meV of each other. The edge lies 0.048 Å⁻¹ from the zone-boundary point k = (0.5, 0.5, 0), where time reversal makes them meet, and 1.4 meV lower than the band there. That is more than the splitting, so the edge has been moved by something else, and no linear coefficient describes it.", "The remaining notes are on the crystal's structure and ground state.", "Its volume ends 6% smaller than in the measured structure from which it began. The calculation leaves out thermal and zero-point expansion."]}, "run_times": {"this_property": ["r²SCAN single point, 2 runs (64 atoms): 11 s (16 k-points) and 23 s (64 k-points) on 16 vCPUs (AMD EPYC).", "r²SCAN single point with band energies, 2 runs (64 atoms, 16 k-points): 12 s (bands at 12 k-points) and 27 s (bands at 53 k-points) on 16 vCPUs (AMD EPYC).", "r²SCAN+SOC single point with band energies (64 atoms, 16 k-points, with a search for the band edges over many further k-points): 2.8 min on 16 vCPUs (AMD EPYC).", "Together these used 65 vCPU-minutes."]}}